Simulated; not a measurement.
{"formula": "Ce4Sn3Si", "space_group": "Pm", "property": "orbital make-up of the electronic states", "method": {"name": "r²SCAN, with Löwdin's projections of the states", "program": "our DFT code", "known_error": "In our tests on 61 crystals, our DFT code and VASP agreed within 0.05 eV on a centre and 1 point on a share nine times in ten, but another choice of orbitals often changes a share by 10 to 60% of itself, and typically moves a centre by 0.1 eV, or by 0.3 for an early metal's d and 0.7 for a metal's p."}, "notes": ["Our DFT code projects the states on free atoms' orbitals, made orthogonal by Löwdin's method, and our own script averages over energy, so counts and shares are approximate.", "A shell's centre is the mean energy of the middle 80% of its filled states, over all its element's atoms, and its marks are the means around their 10% and 90% points. Its count includes its share of the bonds, so a formally empty shell has one too.", "Energies are from the Fermi level, and states are counted down to −12 eV, or −17 for Ce 5d, Sn 5s, Sn 5p and Si 3p. A shell may have gaps between its marks, so its centre is a mean and needn't be a level. Weight in a distant band can pull a mark far out, and the centre too.", "Densities of states are of both spins, and are converged to about 5%, except beside narrow peaks and in dips. Those at the Fermi level are averaged over about 0.1 eV, so beside a steep edge they take in its tail.", "The rest of the states lies in shells that aren't named, such as most elements' outer s, or in no orbital, as between the atoms. Most metals' empty p shells aren't projected on, so their neighbours' counts and shares take in part of that weight.", "The d shell of Ce is wide enough to take in part of the neighbours' states, so its weight in the filled states and at the Fermi level can be too high.", "These states are calculated without spin–orbit coupling, which would split Ce 4f and Sn 5p.", "The remaining notes are on the crystal's structure and ground state.", "r²SCAN leaves the 4f electron of trivalent Ce at the Fermi level, which can make an insulator a metal. A partly filled 4f shell has several states in r²SCAN, and a calculation can end in one that is up to 0.1 eV per atom above the lowest.", "r²SCAN can give a metal moments that are too large, or that the real one lacks, and can choose the wrong order."], "caution": "The crystal's structure or ground state is in some doubt; see the notes after the results.", "values": {"filled_shells": {"Ce 5d": {"electrons_per_atom": 2.2, "centre_eV": -1.69, "lower_mark_eV": -5.9, "upper_mark_eV": -0.3}, "Ce 4f": {"electrons_per_atom": 1.1, "centre_eV": -0.42, "lower_mark_eV": -1.1, "upper_mark_eV": -0.3}, "Sn 5s": {"electrons_per_atom": 1.3, "centre_eV": -7.34, "lower_mark_eV": -9.0, "upper_mark_eV": -4.9}, "Sn 5p": {"electrons_per_atom": 2.7, "centre_eV": -2.17, "lower_mark_eV": -4.9, "upper_mark_eV": -0.9}, "Si 3p": {"electrons_per_atom": 2.8, "centre_eV": -2.23, "lower_mark_eV": -4.6, "upper_mark_eV": -1.0}}, "states_at_the_fermi_level_per_eV_per_atom": 0.36, "mean_states_per_eV_per_atom_in_ranges_from_the_fermi_level": {"−1.5 to 0 eV": 0.98, "−0.3 to 0 eV": 0.91, "0 to 0.3 eV": 0.75, "0 to 1.5 eV": 2.96}, "shares_at_the_fermi_level_percent": {"Ce 5d": 53, "Ce 4f": 25, "Sn 5p": 12, "Si 3p": 4, "Sn 5s": 1, "the rest": 5}, "states_at_the_fermi_level_per_eV_per_atom_of_its_element": {"Ce 5d": 0.39, "Ce 4f": 0.18, "Sn 5s": 0.008, "Sn 5p": 0.11, "Si 3p": 0.11}}, "structure": {"cell": {"a": 6.281, "b": 4.298, "c": 8.734, "beta": 90.29}, "sites": [["Ce", "1a", 0, 0, 0], ["Ce", "1a", 0.2497, 0, 0.5264], ["Ce", "1b", 0.4821, 0.5, 0.8718], ["Ce", "1b", 0.7591, 0.5, 0.3817], ["Sn", "1a", 0.5284, 0, 0.1535], ["Sn", "1a", 0.7435, 0, 0.6606], ["Sn", "1b", 0.2279, 0.5, 0.2376], ["Si", "1b", 0.0169, 0.5, 0.7356]], "relaxed_in": "r²SCAN", "starting_structure": "a calculated one from the Open Quantum Materials Database"}, "ground_state": {"method": "r²SCAN", "program": "our DFT code", "energy_above_hull_meV_per_atom": 37, "magnetic_order": "antiferromagnetic"}, "notes_on_the_results": {"notes": ["Within 1.5 eV of the Fermi level the density of states, per eV and atom and averaged over about 0.1 eV, is highest (8.72) at the upper end of that range. Within 1.5 eV of the Fermi level it is lowest (0.28) at −0.85 eV.", "The remaining notes are on the crystal's structure and ground state.", "One compound that might be among its lowest competing phases, Ce₅Sn₄ (structure by analogy, space group P4_12_12, with 36 atoms in its primitive cell), went uncalculated, so the energy above the hull may be too low.", "In its magnetic order, a distortion shifts atoms by up to 0.02 Å, which is averaged out in the structure that is given."]}, "run_times": {"this_property": ["Our DFT code, r²SCAN single point with density of states (16 atoms, 96 k-points, 704-point k-mesh for the density of states, spin-polarised): 29 min on 16 vCPUs (Intel Xeon)."]}}